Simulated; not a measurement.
{"formula": "AgMg2GaSe4", "space_group": "I-42m", "property": "surface energy and band edges", "of": {"face": "(1 0 1)", "termination": "half a plane of Ag, with Se at 0.76 Å beneath it as cut"}, "method": {"name": "r²SCAN+rVV10 on a slab, with HSE06 for the band edges that are marked so", "program": "dft", "known_error": "In our tests on ten faces, ionisation energies were on average 0.4 eV off in HSE06 and 0.8 in r²SCAN, and up to 1.1 and 1.7 too low (MgO), and seven faces' affinities 0.3 and 0.4 eV off on average, and up to 0.9 and 1.2; the surface energy is untested."}, "notes": ["The band edges are the crystal's own, and leave out the face's states in the gap.", "The cut leaves half of one plane on each side, and a face that ends in a whole plane can have very different values.", "The cut breaks 5.2 Ag–Se (2.66 Å) and 5.2 Mg–Se (2.56 Å) bonds per nm², for the two new faces together.", "The slab is bare and stoichiometric. A learned potential (PET-OMat) chose its cut and starting positions, from which r²SCAN+rVV10 relaxed it, with its middle held. A reconstruction may have been missed.", "The remaining notes are on the crystal's structure and ground state.", "r²SCAN+rVV10 puts Cu's and Ag's filled d levels too high, so such a compound's gap is typically 0.6 to 1.1 eV too narrow, and can close."], "caution": "Some of these results are doubtful; see the notes after them.", "structure": {"cell": {"a": 5.987, "c": 11.27}, "sites": [["Ag", "2a", 0, 0, 0], ["Mg", "4d", 0, 0.5, 0.25], ["Ga", "2b", 0, 0, 0.5], ["Se", "8i", 0.2324, 0.2324, 0.3769]], "relaxed_in": "r²SCAN+rVV10", "starting_structure": "a calculated one, made by putting other elements into a structure from the Materials Project or the Crystallography Open Database and relaxing it with the learned potential PET-OMat", "slab": {"atoms": 64, "thickness_A": 21.1, "surface_cell": {"a": 5.99, "b": 12.76, "gamma": 90.0}}}, "values": {"surface_energy_J_per_m2": 0.64, "ionisation_energy_eV": 5.98, "electron_affinity_eV": 3.98, "ionisation_energy_hse06_eV": 6.32, "electron_affinity_hse06_eV": 3.8, "gap_at_face_eV": 1.63, "filled_surface_states_above_valence_top_eV": 0.37, "tensile_surface_stress_averaged_over_directions_N_per_m": 0.0, "outer_atoms_move_out_from_slab_middle_A": {"Ag": -1.01}}, "ground_state": {"method": "r²SCAN+rVV10", "program": "dft", "energy_above_hull_meV_per_atom": 17, "magnetic_order": "none"}, "notes_on_the_results": {"notes": ["Relaxing moves Ag atoms by up to 1.1 Å, so the values are of a face that has rearranged, and may no longer end as it was cut."]}, "run_times": {"this_property": ["The learned potential PET-OMat, first guess at the structure, which DFT may not use (8 atoms): 8 s on 4 vCPUs (Intel Xeon).", "The learned potential PET-OMat, screening and relaxations of candidate slabs, 3 runs (at most 128 atoms): from 51 s (1 face) to 3.5 min (13 faces) on 16 vCPUs, summing to 5.9 min.", "r²SCAN+rVV10 single point, 6 runs (cell with vacuum): from 21 s (32 atoms, 16 k-points) to 67 s (64 atoms, 8 k-points) on 16 vCPUs (AMD EPYC), summing to 3.5 min.", "r²SCAN+rVV10 single point, 7 runs: from 11 s (8 atoms, 54 k-points) to 55 s (24 atoms, 16 k-points, cell with vacuum) on 4 vCPUs (AMD EPYC), summing to 3.6 min.", "r²SCAN+rVV10 relaxation in a fixed cell, 6 runs (cell with vacuum): from 20 s (24 atoms, 9 k-points, 6 steps) to 85 s (64 atoms, 6 k-points, 5 steps) on 16 vCPUs (AMD EPYC), summing to 4.3 min.", "r²SCAN+rVV10 single point with band energies, 3 runs (cell with vacuum): from 50 s (40 atoms, 9 k-points, bands at 13 k-points) to 2.9 min (64 atoms, 8 k-points, bands at 18 k-points) on 16 vCPUs (AMD EPYC), summing to 4.5 min.", "r²SCAN+rVV10 single point with band energies, 2 runs (8 atoms, bands at 1 k-point): 8 s (32 k-points) and 10 s (75 k-points) on 4 vCPUs (AMD EPYC).", "HSE06 single point with band energies (8 atoms, 75 k-points, bands at 1 k-point): 67 s on 16 vCPUs (AMD EPYC).", "HSE06 single point, 2 runs (24 atoms, cell with vacuum): 4.3 min (4 k-points) and 6.0 min (9 k-points) on 16 vCPUs (AMD EPYC).", "HSE06 single point (48 atoms, 3 k-points, cell with vacuum): 14 min on 32 vCPUs (AMD EPYC).", "Together these used 15 vCPU-hours.", "These runs were for 3 cuts of its faces together."]}}